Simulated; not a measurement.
{"formula": "NiMnVS4", "space_group": "Imma", "property": "electric field gradients and quadrupole couplings", "method": {"name": "r²SCAN", "program": "our DFT code", "known_error": "In our tests on 74 crystals, none a known magnet or with a U, 83 quadrupole couplings lay typically 10% from the measured ones, but small ones can be far off, and in four salts with nearly degenerate d orbitals Fe's Mössbauer splittings were mostly 1.6 to 3 times too large."}, "notes": ["The gradients are for atoms at rest. Vzz is the tensor's principal value of largest size. A coupling is the size of eQVzz/h, for the isotope's tabulated quadrupole moment Q (Stone, IAEA, INDC(NDS)-0833, 2021). A site's number counts its element's sites in the structure's order.", "The gradient at Ni is less sure than the known error says. In our repeats of gradients over 0.3 × 10²¹ V/m² that passed our other checks, our DFT code's and VASP's sizes differed by over a quarter at 17 of 48 sites of Ni and 12 of 44 of Ir, against 4% of all others.", "The gradients are those of the magnetic state, whose order, uneven filling of the orbitals or slight distortion can give a site a gradient or an asymmetry that the structure's symmetry forbids. Where it makes a site's atoms differ, the largest is given. An NQR line leaves out the hyperfine field of that order, which would split it.", "The remaining notes are on the crystal's structure and ground state.", "Without a U, r²SCAN can turn an insulating sulfide or selenide with moments into a metal, as r²SCAN did GaV₄S₈ in our tests, though most such metals had no gap in HSE06 either.", "r²SCAN can give a metal moments that are too large, or that the real one lacks, and can choose the wrong order."], "caution": "Some of these results are doubtful; see the notes after them.", "values": {"sites": {"Ni": {"Vzz_1e21_V_per_m2": 0.6, "asymmetry": 0.08, "isotope": "61Ni", "quadrupole_coupling_size_MHz": 2.37, "highest_NQR_line_MHz": 1.18}, "Mn": {"Vzz_1e21_V_per_m2": 0.95, "asymmetry": 0.34, "isotope": "55Mn", "quadrupole_coupling_size_MHz": 7.58, "highest_NQR_line_MHz": 2.22}, "V": {"Vzz_1e21_V_per_m2": -3.45, "asymmetry": 0.64, "Vzz_axis": "towards a neighbouring S", "isotope": "51V", "quadrupole_coupling_size_MHz": 4.33, "highest_NQR_line_MHz": 0.888}, "S1": {"Vzz_1e21_V_per_m2": 3.85, "asymmetry": 0.73, "isotope": "33S", "quadrupole_coupling_size_MHz": 6.46, "highest_NQR_line_MHz": 3.5}, "S2": {"Vzz_1e21_V_per_m2": -4.45, "asymmetry": 0.03, "isotope": "33S", "quadrupole_coupling_size_MHz": 7.47, "highest_NQR_line_MHz": 3.73}}}, "structure": {"cell": {"a": 6.773, "b": 7.013, "c": 9.896}, "sites": [["Ni", "4e", 0, 0.25, 0.6274], ["Mn", "4a", 0, 0, 0], ["V", "4c", 0.25, 0.25, 0.25], ["S", "8h", 0, 0.0081, 0.2447], ["S", "8i", 0.2444, 0.25, 0.0068]], "relaxed_in": "r²SCAN", "starting_structure": "a calculated one from the Alexandria database"}, "ground_state": {"method": "r²SCAN", "program": "our DFT code", "energy_above_hull_meV_per_atom": 0, "magnetic_order": "ferrimagnetic"}, "notes_on_the_results": {"notes": ["By Löwdin's projections, V's d orbitals hold 3.70 electrons, and dxy + dx²−y² − (dxz + dyz)/2 − dz² is −0.24, with z along the axis of Vzz. These counts move charge from anions to cations, so they compare only between sites with like neighbours, and to about 0.03 electron. A positive imbalance makes Vzz more positive, but uneven p orbitals, which aren't counted, often outweigh it.", "At Ni, Mn, S1 and S2, a coarser mesh of k-points may change the gradient by up to a quarter, or by 0.04 × 10²¹ V/m² where it is small."]}, "run_times": {"this_property": ["Our DFT code, r²SCAN single point with electric field gradients, 2 runs (14 atoms, spin-polarised): 43 s (384 k-points) and 99 s (10×10×10 k-mesh) on 16 vCPUs (AMD EPYC).", "Our DFT code, r²SCAN single point (14 atoms, 384 k-points, spin-polarised): 45 s on 16 vCPUs (AMD EPYC).", "Together these used 50 vCPU-minutes."]}}